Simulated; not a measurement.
{"material": "amorphous Zn₅₂Ga₃₈Si₁₀ oxide", "nominal_atomic_percent": {"Ga": 16.59, "O": 56.33, "Si": 4.37, "Zn": 22.71}, "how_its_cells_were_made": "The learned potential PET-MAD-S 1.6 cooled 6 melts of about 96 atoms (starting temperature 2900 to 3300 K) at 63 to 73 K/ps, with its pressure corrected to DFT's, to 45% of their starting temperature, and then to 300 K in a few ps. VASP, in r²SCAN+rVV10 without spin, then relaxed each glass's atoms and volume at 0 K. Springs kept the hot anions from pairing. So fast a quench leaves more disorder than a real glass has, and the composition may really crystallise or unmix.", "cell": "Number 2 of 6. One cell's values scatter about the glass's.", "atoms_in_the_cell": {"Ga": 16, "O": 56, "Si": 5, "Zn": 22}, "structure": {"method": "A learned potential's quench, last relaxed in r²SCAN+rVV10 by our DFT code.", "cubic_cell_side_angstrom": 10.558, "positions_angstrom": {"Ga": [[2.55, 6.44, 8.31], [9.75, 8.24, 0.71], [8.96, 8.28, 3.56], [8.75, 7.3, 8.15], [7.26, 6.02, 2.68], [1.37, 3.15, 2.01], [5.81, 8.95, 2.83], [9.85, 2.05, 10.27], [4.37, 3.04, 0.72], [5.28, 8.91, 0.0], [0.85, 7.76, 6.03], [9.79, 5.26, 4.21], [3.0, 3.2, 5.1], [0.14, 2.47, 4.97], [7.06, 0.9, 0.94], [4.78, 10.45, 8.11]], "O": [[4.98, 9.18, 6.7], [2.07, 10.36, 2.37], [7.44, 9.27, 4.11], [4.19, 6.23, 7.37], [7.1, 1.78, 5.4], [5.79, 2.01, 0.33], [4.19, 8.41, 1.42], [2.4, 0.22, 5.2], [10.05, 8.27, 7.33], [8.43, 6.5, 4.47], [1.52, 4.38, 0.59], [2.3, 8.08, 4.77], [2.64, 6.62, 10.13], [3.77, 10.04, 9.83], [0.73, 0.05, 7.3], [6.14, 4.54, 9.06], [0.91, 1.88, 9.46], [10.04, 4.54, 2.55], [4.37, 2.43, 4.22], [10.49, 2.05, 1.55], [8.54, 0.73, 10.33], [3.03, 2.31, 1.74], [5.98, 4.89, 5.8], [7.23, 7.55, 7.07], [0.14, 6.6, 0.43], [3.95, 3.62, 6.83], [8.68, 7.15, 2.08], [8.68, 8.23, 9.73], [9.63, 3.87, 5.44], [0.6, 6.04, 5.27], [9.93, 0.89, 4.67], [5.91, 1.4, 7.78], [5.78, 7.07, 3.01], [3.53, 2.88, 9.62], [0.75, 9.32, 10.54], [7.28, 5.56, 0.73], [3.22, 0.85, 7.67], [4.76, 10.04, 3.78], [7.71, 1.56, 2.49], [2.28, 6.33, 2.16], [10.3, 8.77, 4.79], [6.13, 9.45, 9.01], [1.42, 5.03, 8.06], [6.51, 9.68, 1.24], [7.97, 10.47, 7.04], [1.56, 2.4, 6.27], [9.72, 9.38, 2.17], [4.76, 4.91, 0.81], [9.06, 3.68, 10.35], [1.48, 3.22, 3.87], [5.54, 7.02, 9.89], [8.37, 2.45, 7.73], [8.83, 5.51, 7.71], [3.45, 5.11, 4.95], [2.01, 7.98, 7.54], [7.24, 4.28, 3.24]], "Si": [[5.95, 5.5, 10.36], [1.64, 6.0, 0.69], [4.45, 5.05, 6.26], [7.35, 1.49, 6.97], [1.98, 0.83, 6.64]], "Zn": [[6.81, 9.14, 5.96], [2.55, 9.21, 0.83], [8.0, 3.99, 8.76], [0.85, 9.13, 8.64], [7.99, 9.97, 9.06], [4.99, 3.02, 8.38], [2.65, 1.06, 9.67], [9.76, 10.14, 6.21], [7.56, 5.85, 6.09], [2.23, 6.29, 4.08], [3.61, 0.95, 3.14], [0.32, 0.21, 1.62], [8.62, 3.18, 2.33], [8.06, 0.65, 4.08], [10.52, 4.81, 6.91], [3.76, 9.26, 5.23], [1.76, 3.61, 9.25], [9.29, 5.31, 0.81], [6.12, 3.23, 4.42], [5.52, 7.6, 7.98], [1.27, 9.64, 3.93], [4.24, 6.53, 1.87]]}}, "density": {"method": "The volume that VASP's r²SCAN+rVV10 gave after the learned potential's quench.", "known_error": "It was 4% from the measured density (root mean square) in 45 oxide glasses and dense films.", "g_per_cm3": 5.07}, "thermal_conductivity": {"method": "Calculated by the harmonic theory of Allen and Feldman, in r²SCAN+rVV10 without spin, by our plane-wave PAW DFT code. That relaxed the cell's atoms again at its volume, to 0.003 eV/Å, and found its force constants by perturbation theory, at 500 eV and Γ. They were interpolated to 4×4×4 wavevectors, with the long-ranged forces of the Born charges. A mode's diffusivity sums its couplings to the others by the heat flux, and we gave that sum's delta function a Gaussian's standard deviation of 1.1 meV, which is four spacings of the lower half of the modes. The modes have Bose–Einstein statistics, and the structure is frozen at every temperature. Anharmonicity, the long free paths of sound waves, any electrons' heat and a film's interfaces are left out.", "known_error": "It usually reads low, and it failed its check on films. For about 55 bulk oxide glasses at room temperature, it gave a median 0.8 of the measured value, and 0.65 to 1.1 for eight in ten. About a quarter of those were measured as diffusivities, which we multiplied by our own heat capacities. For 19 oxide and nitride films the median was 0.8 too, but that range was 0.5 to 1.6, and it predicted the changes between one laboratory's films no better than assuming none. In–Zn and In–Ga–Zn oxides read 0.45 to 0.75, and no oxide of Hf or Zr could be checked. Other temperatures are nearly unchecked, and the cold values can be much lower still, as Si₃N₄'s was at 100 K.", "at_300_k_w_per_m_k": 0.757, "along_x_y_and_z_at_300_k_w_per_m_k": [0.764, 0.759, 0.748], "by_temperature_w_per_m_k": {"100 K": 0.457, "150 K": 0.586, "200 K": 0.666, "250 K": 0.72, "300 K": 0.757, "400 K": 0.802, "500 K": 0.827, "600 K": 0.842}}, "dielectric_response": {"method": "Perturbation theory in r²SCAN+rVV10 by our DFT code, on a shifted 2×2×2 mesh, with the ions' part from the harmonic modes at Γ. One soft mode can dominate that part in a cell.", "known_error": "These weren't themselves checked against measurements. In 356 oxide cells both constants were a median 2% above those of a method in VASP, whose static constant erred by about 25% against measured oxides. That one was 1.6 to 1.8 times too high for five of nine films with much La or Zr, and only 0.4 to 0.6 of the four highest measured constants, those of Nb₂O₅, SrTa₂O₆, LaLuO₃ and a bismuth borate.", "electronic_dielectric_constant": 3.57, "static_dielectric_constant": 11.9, "mean_born_charges_e": {"Ga": 2.88, "O": -1.94, "Si": 3.2, "Zn": 2.12}}, "run_times": ["r²SCAN+rVV10 relaxation, perturbation theory with a field and Allen–Feldman sums in our DFT code (99 atoms): 469 s on 16 vCPUs (AMD EPYC)."]}